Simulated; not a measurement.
{"formula": "BaCu6Ge2S8", "space_group": "Pbcm", "property": "point defect", "of": {"defect": "Cu vacancy", "site": ["Cu", "8e", 0.4424, 0.5926, 0.5469]}, "method": {"name": "HSE06 supercell at one k-point, with the atoms held where r²SCAN left them after a search in PBEsol, and corrected for its size", "program": "VASP 6.6.1, with our DFT code for the band gap and the permittivities, and pydefect 0.10.1 for the correction"}, "notes": ["The remaining notes are on the crystal's structure and ground state.", "r²SCAN puts Cu's and Ag's filled d levels too high, so such a compound's gap is typically 0.6 to 1.1 eV too narrow, and can close."], "caution": "Some of these results are doubtful; see the notes after them.", "structure": {"cell": {"a": 6.109, "b": 11.979, "c": 17.485}, "sites": [["Ba", "4d", 0.0693, 0.2281, 0.25], ["Cu", "8e", 0.0517, 0.0042, 0.6285], ["Cu", "8e", 0.4424, 0.5926, 0.5469], ["Cu", "8e", 0.4924, 0.2059, 0.1247], ["Ge", "4c", 0.0082, 0.25, 0], ["Ge", "4d", 0.4566, 0.9573, 0.25], ["S", "4d", 0.1903, 0.4962, 0.25], ["S", "4d", 0.4219, 0.7716, 0.25], ["S", "8e", 0.2251, 0.63, 0.0556], ["S", "8e", 0.2285, 0.1656, 0.584], ["S", "8e", 0.3128, 0.0269, 0.1404]], "relaxed_in": "r²SCAN", "starting_structure": "a calculated one from the Materials Project"}, "values": {"host_band_gap_eV": 2.09, "stable_charges": [0, -1], "transition_levels": [{"charges": "0/-1", "above_valence_band_eV": null, "below_conduction_band_eV": null}]}, "ground_state": {"method": "r²SCAN", "program": "our DFT code", "energy_above_hull_meV_per_atom": 24, "magnetic_order": "none"}, "notes_on_the_results": {"notes": ["Charges from +1 to −1 were calculated, in a supercell of 136 atoms whose images lie 12.2 Å apart. There, at one mean-value k-point, away from Γ, VASP relaxed ten defect structures with PBEsol, and then, with r²SCAN, the best at each charge that the defect held. A relaxation stops, often at its first step in the second functional, once it is predicted to gain under 4 meV more in the first or 8 meV in the second, and that gain is counted. One that runs out of steps may have up to 50 meV left. The size correction (after Kumagai and Oba) uses a static permittivity of 11.2 to 12.6 by axis. Of three sites it is on the one that is lowest at a charge of −1, by 0.06 and 0.15 eV in PBEsol. Its other charges were started only there, and on another site its levels may differ.", "VASP then ran HSE06 on two of the defect's structures and on the perfect cell, with the atoms held. Those are the states that were stable in r²SCAN or might become so, and the hybrid hasn't tested any other charge. The valence-band top is the perfect cell's highest level, moved by r²SCAN's step from its k-point to the true top, and the gap of 2.1 eV is HSE06's by our DFT code.", "A carrier is widely spread in the hybrid. In so small a cell its exchange with itself and the size correction then make its level too deep, so that isn't settled. In our tests such acceptors came out 0.15 to 0.35 eV deeper than measured.", "As the Fermi level rises through the gap, the defect's charge goes from 0 to −1. (0/−1) isn't settled, and came out 0.11 eV above the valence-band top and 1.98 eV below the conduction-band bottom. No positive state was found to be stable in the gap.", "Counting from the valence-band top, the study from r²SCAN's energies, in the same gap, has (0/−1) shallow, about 0.09 eV from the valence-band top by a hydrogen-like model.", "At a charge of −1, its 3 nearest S (at first 2.27 to 2.31 Å away) move about 0.1 Å outwards. At a charge of 0, with one unpaired electron, its 3 nearest S (at first 2.27 to 2.31 Å away) move by 0.1 to 0.3 Å outwards.", "At a charge of 0 a carrier has a wide orbital, which in so small a cell gains up to 0.05 eV too much by exchange with itself, so it may be bound that much less."], "on_the_method": {"known_error": "This sort of defect wasn't checked systematically, but donors' levels deeper than 0.1 eV were 0.3 eV from measured ones on average, and anion vacancies' 0.5 eV."}}, "run_times": {"this_property": ["Our DFT code, r²SCAN single point (68 atoms, 8 k-points): 21 s on 16 vCPUs (AMD EPYC).", "Our DFT code, HSE06 single point with band energies (68 atoms, 4 k-points, bands at 3 k-points): 11 min on 32 vCPUs (AMD EPYC).", "Our DFT code, r²SCAN single point with band energies (68 atoms, 20 k-points, bands at 4 k-points): 33 s on 16 vCPUs (AMD EPYC).", "Our DFT code, r²SCAN DFPT Γ-point phonons, permittivity and Born charges with their ground state (68 atoms, 24 k-points, further k-points of its own for the field's response): 22 min on 16 vCPUs (AMD EPYC).", "pydefect, finite-size charge corrections, 10 runs: 2 to 3 s each on 4 vCPUs, summing to 23 s.", "Its runs, timed or not, include those on the perfect crystal, and the semilocal search for the defect's structures."]}}